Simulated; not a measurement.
{"formula": "SrAu2S2", "space_group": "I4_1/amd", "property": "point defect", "of": {"defect": "Sr vacancy"}, "method": {"name": "HSE06 supercell at one k-point, with the atoms held where r²SCAN+rVV10 left them after a search in PBEsol, and corrected for its size", "program": "VASP 6.6.1, with our DFT code for the band gap and the permittivities, and pydefect 0.10.1 for the correction"}, "notes": ["Charges from +2 to −2 were calculated, in a supercell of 50 atoms whose images lie 11.6 Å apart. There, at one mean-value k-point, away from Γ, VASP relaxed 17 defect structures with PBEsol, and then, with r²SCAN+rVV10, the best at each charge that the defect held. A relaxation stops, often at its first step in the second functional, once it is predicted to gain under 4 meV more in the first or 8 meV in the second, and that gain is counted. One that runs out of steps may have up to 50 meV left. The size correction (after Kumagai and Oba) uses a static permittivity of 10.6 to 13.2 by axis.", "The remaining notes are on the crystal's structure and ground state.", "The gap in r²SCAN+rVV10 is typically 20 to 30% too narrow, by our tests.", "With spin–orbit coupling a gap in r²SCAN+rVV10 is usually too narrow, so it needn't be nearer the real one than the gap without."], "caution": "Some of these results are doubtful; see the notes after them.", "values": {"host_band_gap_eV": 2.43, "stable_charges": [0, -1, -2], "further_charges_may_be_stable": true, "transition_levels": [{"charges": "0/-1", "above_valence_band_eV": null, "below_conduction_band_eV": null}, {"charges": "-1/-2", "above_valence_band_eV": null, "below_conduction_band_eV": null}]}, "structure": {"origin_choice": 2, "cell": {"a": 6.139, "c": 12.59}, "sites": [["Sr", "4a", 0, 0.75, 0.125], ["Au", "8d", 0, 0, 0.5], ["S", "8e", 0, 0.25, 0.1123]], "relaxed_in": "r²SCAN+rVV10", "starting_structure": "a calculated one, made by putting other elements into a structure from the Materials Project or the Crystallography Open Database and relaxing it with the learned potential PET-OMat"}, "ground_state": {"method": "r²SCAN+rVV10", "program": "our DFT code", "energy_above_hull_meV_per_atom": 6, "magnetic_order": "none"}, "notes_on_the_results": {"notes": ["VASP then ran HSE06 on three of the defect's structures and on the perfect cell, with the atoms held. Those are the states that were stable in r²SCAN or might become so, and the hybrid hasn't tested any other charge. The valence-band top is the perfect cell's highest level, moved by r²SCAN's step from its k-point to the true top, and the gap of 2.4 eV is HSE06's by our DFT code. These values leave out spin–orbit coupling, which narrows the ground state's gap by 0.19 eV.", "A hybrid can put a charge's structures and spins in another order than r²SCAN+rVV10 does, and tends to favour bonds between anions. So any other one that r²SCAN+rVV10 had relaxed was to be repeated too, if by r²SCAN+rVV10's differences of energy it would come within 0.2 eV of being stable in HSE06, within 0.5 eV at a charge that HSE06 hadn't yet run, or within 0.8 eV where it has more such bonds than r²SCAN+rVV10's choice. One such state at a charge of +1 was left out, since r²SCAN+rVV10 holds its carriers only loosely. It may be stable all the same. No other came so near.", "As the Fermi level rises through the gap, the defect's charge goes from 0 to −1, then −2.", "At a charge of −2, its 6 nearest S (at first 2.99 to 3.07 Å away) move about 0.1 Å outwards.", "In HSE06 some of the charge is in a band at a charge of −1, so that state is left out.", "At a charge of +2 at least one starting structure didn't settle, or rearranged the whole cell, and is left out. At a charge of 0 or above, the vacancy's holes can bond the anions around it in many ways. So further starting structures brought those anions together, or moved one towards the empty site. The most promising new structures, if any, were also relaxed in r²SCAN+rVV10, and count where it finds them clearly lower. A still lower one isn't ruled out.", "A state at a charge of −1 isn't counted, since some of the charge is in a band.", "The study in r²SCAN has these doubts, which the hybrid hasn't tested. With the Fermi level at the valence-band top, Au on Sr's site and a distant vacancy of Au together cost 1.2 eV less, so there this vacancy may turn into such a pair.", "A shallow level's depth isn't the hybrid's own, since the model takes its mass and permittivity from the study in r²SCAN. HSE06 often makes so wide a gap too narrow, by a few tenths of an eV or, in the widest, by over 2 eV, so levels may lie further from one edge or both than is given, and one just inside the true gap may be missed.", "Separate calculations, on this crystal or similar ones, suggest that, at a charge of +2, +1 or 0, the vacancy may have a lower structure than this search found, in which an atom of another element has left its own site for the empty one. So the values that this is estimated to change most aren't given, and others may be off by some tenths of an eV. The other values and notes are for the structures that were found, which may persist behind a barrier that wasn't calculated."], "on_the_method": {"known_error": "This sort of defect wasn't checked systematically, but donors' levels deeper than 0.1 eV were 0.3 eV from measured ones on average, and anion vacancies' 0.5 eV."}}, "run_times": {"this_property": ["Our DFT code, r²SCAN single point, 2 runs (10 atoms): 11 s (36 k-points) and 11 s (144 k-points) on 4 vCPUs (AMD EPYC).", "Our DFT code, r²SCAN single point with band energies, 2 runs (10 atoms, 36 k-points): 9 s (bands at 19 k-points) and 16 s (bands at 49 k-points) on 4 vCPUs (AMD EPYC).", "Our DFT code, HSE06 single point with band energies (10 atoms, 75 k-points, bands at 2 k-points): 58 s on 16 vCPUs (AMD EPYC).", "Our DFT code, r²SCAN single point with band energies (10 atoms, 75 k-points, bands at 4 k-points): 7 s on 4 vCPUs (AMD EPYC).", "Our DFT code, r²SCAN DFPT Γ-point phonons, permittivity and Born charges with their ground state (10 atoms, 75 k-points, further k-points of its own for the field's response): 44 s on 16 vCPUs (AMD EPYC).", "pydefect, finite-size charge corrections, 17 runs: 2 s each on 4 vCPUs, summing to 34 s.", "Its runs, timed or not, include those on the perfect crystal, and the semilocal search for the defect's structures."]}}